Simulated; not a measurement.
{"formula": "SrIn2O4", "space_group": "Pnma", "property": "the gap in a hybrid that is tuned to an exact condition in this crystal", "method": {"name": "an optimally tuned hybrid, starting from the crystal as relaxed in r²SCAN", "program": "Our DFT code; Quantum ESPRESSO 7.5 and the patched development version 8.0dev_s227 for the tuning; Wannier90 4.0.3", "run_in": "an optimally tuned hybrid with spin–orbit coupling", "in_general": "It is a PBE-based variant of Wing et al.'s hybrid (arXiv:2012.03278). Exact exchange has a share 1/ε∞ at long range. At short range it is tuned until removing an electron from a valence Wannier function costs its level's depth. Elements beyond Ni bring spin–orbit coupling. On 16 simple solids' measured cells, ours missed measured gaps by 0.13 eV on average, 0.4 at worst, allowing for omitted zero-point motion. Quantum ESPRESSO gives the energies, Wannier90 the function, pydefect the images' term and our DFT code the bands. Our own scripts find the share and the function's level and spread, and take spin–orbit coupling and off-mesh edges from a simpler hybrid.", "caveats": ["With r²SCAN's permittivity in place of a hybrid's, this version's gaps lay 0.1 eV under the published method's on average in 16 solids, and 0.3 eV under at most."]}, "notes": ["The crystal as relaxed in r²SCAN was calculated, with no atom moved, in a hybrid based on PBE whose share of exact exchange changes smoothly with the distance between electrons, from one value to another, and is half-way at 1.3 Å. That distance, set by a range parameter of 0.2 per bohr, is held fixed. Quantum ESPRESSO and Wannier90 tuned the share, and our DFT code gave the bands.", "The share at short range was tuned on a Wannier function of the topmost isolated valence bands (12 per formula unit), the one whose mean level was highest in a first trial. Its centre is at O, and its spread is 1.24 Å²."], "values": {"band_gap_by_the_optimally_tuned_hybrid_in_eV": 4.05, "excess_of_the_least_direct_gap_over_the_band_gap_by_the_optimally_tuned_hybrid_in_eV": 0.06, "tuned_share_of_exact_exchange_at_short_range_in_%": 23.6, "spread_of_the_Wannier_function_that_it's_tuned_on_in_Å²": 1.24}, "structure": {"cell": {"a": 9.85, "b": 3.276, "c": 11.531}, "sites": [["Sr", "4c", 0.2442, 0.25, 0.1526], ["In", "4c", 0.0695, 0.25, 0.3887], ["In", "4c", 0.0812, 0.25, 0.8939], ["O", "4c", 0.0805, 0.25, 0.5745], ["O", "4c", 0.2933, 0.25, 0.8334], ["O", "4c", 0.3792, 0.25, 0.5211], ["O", "4c", 0.4773, 0.25, 0.2828]], "relaxed_in": "r²SCAN", "starting_structure": "a measured one from the Crystallography Open Database"}, "notes_on_the_results": {"notes": ["At long range the share is 23.9%, the inverse of the electronic permittivity, which by perturbation theory in r²SCAN is 4.18, the mean of the principal values 4.10, 4.15 and 4.30.", "In exact theory, taking an electron out of the highest filled level costs just that level's depth. A solid's bands are too spread out to show whether a hybrid obeys this, so it is asked of the function. In a cell of 84 atoms, with 0.47 eV added for the hole's periodic images, taking the electron out cost 0.07 eV more than the depth at a share of 22%, and 0.28 eV less than the depth at a share of 30%. A straight line through those gives the tuned share, 23.6%. An error of a tenth in the images' term would move that by 1.1 points.", "Band gap in the tuned hybrid, with spin–orbit coupling: 4.05 eV, indirect, from a point near k = (0, 0.19, 0.41) to Γ. The least direct gap is 4.12 eV, at Γ. Without the coupling the band gap is 4.06 eV. The change that the coupling makes was found on a coarser k-mesh. Here k is in the reciprocal axes of the conventional cell."]}, "run_times": {"this_calculation": ["Our DFT code, r²SCAN DFPT permittivity and Born charges with their ground state (28 atoms, 48 k-points, further k-points of its own for the field's response): 88 s on 16 vCPUs (AMD EPYC).", "pydefect, image-charge correction: 2 s on 4 vCPUs (AMD EPYC).", "Our DFT code, PBE-based global hybrid single point with band energies, 2 runs (28 atoms, bands at 7 k-points): 99 s (12 k-points) and 2.4 min (24 k-points) on 16 vCPUs (AMD EPYC).", "Our DFT code, range-separated hybrid single point, 2 runs (28 atoms): 44 s (12 k-points) and 67 s (24 k-points) on 16 vCPUs (AMD EPYC).", "Our DFT code, r²SCAN+SOC single point with band energies (28 atoms, 20 k-points, with a search for the band edges over many further k-points): 20 s on 16 vCPUs (AMD EPYC).", "Our DFT code, PBE-based global hybrid+SOC single point with band energies (28 atoms, 12 k-points, bands at 1 k-point): 8.0 min on 32 vCPUs (AMD EPYC)."]}}